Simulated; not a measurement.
{"formula": "NaLiTl2Cl8", "space_group": "I-4", "property": "spin–orbit splittings at the band edges", "method": {"name": "r²SCAN with spin–orbit coupling", "program": "dft", "known_error": "In our tests on 11 semiconductors with no atom heavier than tellurium, r²SCAN's split-off energies were typically 5% under the measured ones (in Carrier and Wei, arXiv:cond-mat/0403409), while its gaps are usually too narrow, and its spin splittings have had only one test against measurement (Sakano et al., arXiv:1205.3005)."}, "notes": ["The bands, and so the gap, were made self-consistent with spin–orbit coupling, with no atom moved.", "The remaining notes are on the crystal's structure and ground state.", "The gap of a halide in r²SCAN+rVV10 is typically 25 to 35% too narrow, by our tests."], "caution": "Some of these results are doubtful; see the notes after them.", "values": {"r²SCAN_gap_without_the_coupling_eV": 2.41, "r²SCAN_gap_with_the_coupling_eV": 2.41, "valence_top_at": "Γ", "conduction_bottom_at": "Γ", "valence_spin_splitting_meV": 0, "valence_spin_splitting_coefficient_α_eV_Å": "under 0.05", "conduction_spin_splitting_meV": 0, "conduction_spin_splitting_coefficient_α_eV_Å": "under 0.05"}, "structure": {"cell": {"a": 6.368, "c": 14.884}, "sites": [["Na", "2a", 0, 0, 0], ["Li", "2c", 0, 0.5, 0.25], ["Tl", "2b", 0, 0, 0.5], ["Tl", "2d", 0, 0.5, 0.75], ["Cl", "8g", 0.2115, 0.2542, 0.4152], ["Cl", "8g", 0.2125, 0.7738, 0.8269]], "relaxed_in": "r²SCAN+rVV10", "starting_structure": "a calculated one from the Alexandria database"}, "ground_state": {"method": "r²SCAN+rVV10", "program": "dft", "energy_above_hull_meV_per_atom": 37, "magnetic_order": "none"}, "notes_on_the_results": {"notes": ["Without the coupling, the valence edge at Γ has three levels within 117 meV. With it, the second pair of levels there lies 25 meV lower than the first, and the third 153 meV lower. The closest fit to one threefold level has a split-off energy of 72 meV. That doesn't count as a value, since without the coupling another level lies only 139 meV beyond them, and may be among those pairs.", "Without the coupling, the conduction edge isn't a threefold level that lies clear of the other bands, so it gets no split-off energy.", "Spins at the valence edge: the band's two branches lie within 1 meV of each other. Near Γ they have no splitting that is linear in k, or one with a coefficient under 0.05 eV Å. The fit gives about 0.007, which is too small to be resolved here.", "Spins at the conduction edge: the band's two branches lie within 1 meV of each other. Near Γ they have no splitting that is linear in k, or one with a coefficient under 0.05 eV Å.", "The remaining notes are on the crystal's structure and ground state.", "The crystal's relaxation moved far from the starting structure.", "The crystal's strongest bonds, judged by their lengths, formed layers before its relaxation, and now form a three-dimensional network."]}, "run_times": {"this_property": ["r²SCAN single point, 2 runs (12 atoms): 14 s (32 k-points) and 22 s (128 k-points) on 4 vCPUs (Intel Xeon).", "r²SCAN single point with band energies, 2 runs (12 atoms, 32 k-points): 13 s (bands at 3 k-points) and 31 s (bands at 49 k-points) on 4 vCPUs (Intel Xeon).", "r²SCAN+SOC single point with band energies (12 atoms, 32 k-points, with a search for the band edges over many further k-points): 17 s on 16 vCPUs (AMD EPYC).", "Together these used 9.9 vCPU-minutes."]}}